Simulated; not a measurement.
{"formula": "BaNbNiAs2", "space_group": "I-4m2", "property": "magnetic moments under pressure", "method": {"name": "r²SCAN, from cells of slightly less and more volume with the shape and atoms relaxed, at 0 K", "program": "dft", "known_error": "In our tests of r²SCAN on three strongly magnetic metals, the net moment's fall with pressure was within 12% of the measured one in two of them, but three times too small in YFe₂, and in 29 crystals whose d ln m/d ln V was 1 or more, another meta-GGA found no magnetic order in half, and typically differed by a factor of two in the rest."}, "caution": "Some of these results are doubtful; see the notes after them.", "values": {"log_moment_slope_with_log_volume": 7.5, "hydrostatic_bulk_modulus_GPa": 67.2}, "structure": {"cell": {"a": 4.033, "c": 13.69}, "sites": [["Ba", "2a", 0, 0, 0], ["Nb", "2c", 0, 0.5, 0.25], ["Ni", "2d", 0, 0.5, 0.75], ["As", "4e", 0, 0, 0.3587]], "relaxed_in": "r²SCAN", "starting_structure": "a calculated one from the Alexandria database"}, "ground_state": {"method": "r²SCAN", "program": "dft", "energy_above_hull_meV_per_atom": 39, "magnetic_order": "antiferromagnetic", "kind_of_order_is_decided_in_this_method": false}, "notes_on_the_results": {"notes": ["With 2% less and more volume (steps of 0.02 in ln V), and the shape and atoms relaxed, in the same magnetic order, the pressure changes by +1.42 and −1.27 GPa, which is a bulk modulus of 67.2 GPa. Each 1% of volume changes a by 0.33% and c by 0.33%.", "The integral of the spin density's size, which is 0.17 μB per atom, changes by −17.92% when squeezed and by +12.10% when stretched, so d ln m/d ln V is 7.50.", "Its elastic constants didn't settle whether the structure is mechanically stable, and these results are for it with its symmetry kept.", "The remaining notes are on the crystal's structure and ground state.", "The magnetic order is undecided, since the lowest states are too close to rank with confidence. DFT often gives a metal weak moments that the real one lacks, so this one's may not be real."]}, "run_times": {"this_property": ["r²SCAN relaxation in a fixed cell, 7 runs (10 atoms, 392 k-points, spin-polarised): from 22 s (1 step) to 41 s (3 steps) on 16 vCPUs (Intel Xeon), summing to 3.7 min."]}}